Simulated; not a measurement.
{"formula": "Ba2Pd5In3", "space_group": "Ibam", "property": "plasma frequency and Fermi velocity", "method": {"name": "r²SCAN", "program": "The DFT code and BoltzTraP2 26.3.1", "known_error": "In our tests on 28 metals, its plasma frequencies missed the measured ones by 13% in the median and were mostly too high, most of all in the magnets Fe and FeSn, at 1.7 and 2.6 times the measured."}, "notes": ["BoltzTraP2 interpolated the bands from 1408 irreducible k-points. The sums over the Fermi surface are at 300 K, without spin–orbit coupling. The plasma frequency is Drude's, unscreened. All electrons are taken to have one mean free path λ, which isn't calculated. Correlations that make electrons heavier are left out."], "structure": {"cell": {"a": 11.066, "b": 13.136, "c": 6.494}, "sites": [["Ba", "8j", 0.2363, 0.1275, 0], ["Pd", "4a", 0, 0, 0.25], ["Pd", "8g", 0, 0.2833, 0.25], ["Pd", "8j", 0.1573, 0.3878, 0], ["In", "4b", 0.5, 0, 0.25], ["In", "8j", 0.0978, 0.8608, 0]], "relaxed_in": "r²SCAN", "starting_structure": "a calculated one from the Alexandria database"}, "values": {"plasma_frequency_eV": 3.02, "rms_fermi_velocity_1e5_m_per_s": 4.29, "resistivity_times_mean_free_path_1e-16_ohm_m2": 25.4, "lowest_plasma_frequency_eV": 2.51, "highest_plasma_frequency_eV": 3.37, "resistivity_times_mean_free_path_along_best_axis_1e-16_ohm_m2": 22.3, "resistivity_times_mean_free_path_along_worst_axis_1e-16_ohm_m2": 33.9}, "ground_state": {"method": "r²SCAN", "program": "dft", "energy_above_hull_meV_per_atom": 75, "magnetic_order": "none"}, "notes_on_the_results": {"notes": ["The plasma frequency is 3.37 eV along b, 3.13 along c and 2.51 along a, with a root mean square of 3.02. On their own k-mesh, these sums have 0.45 states per eV and atom at the Fermi level.", "The resistivity times λ is 22.3 × 10⁻¹⁶ Ω m² along c, 22.8 along b and 33.9 along a, with a harmonic mean of 25.4."]}, "run_times": {"this_property": ["r²SCAN single point with band energies, 11 runs (20 atoms, 96 k-points): from 19 s (bands at 38 k-points) to 3.8 min (bands at 320 k-points) on 16 vCPUs, summing to 21 min.", "BoltzTraP2, band interpolation and Boltzmann transport, 5 runs (20 atoms): from 2 s (8 bands, 89 irreducible k-points) to 10 s (8 bands, 1,408 irreducible k-points) on 4 vCPUs (AMD EPYC), summing to 22 s.", "Together these used 5.6 vCPU-hours."]}}